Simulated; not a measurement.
{"material": "amorphous Hf₇₈Sc₂₂ oxide", "nominal_atomic_percent": {"Hf": 26.99, "O": 65.4, "Sc": 7.61}, "how_its_cells_were_made": "The learned potential PET-MAD-S 1.6 cooled 6 melts of about 103 atoms (starting temperature 4200 to 4500 K) at 91 to 300 K/ps, with its pressure corrected to DFT's, to 45% of their starting temperature, and then to 300 K in a few ps. VASP, in r²SCAN+rVV10 without spin, then relaxed each glass's atoms and volume at 0 K. Springs kept the hot anions from pairing. So fast a quench leaves more disorder than a real glass has, and the composition may really crystallise or unmix.", "cell": "Number 1 of 6. One cell's values scatter about the glass's.", "atoms_in_the_cell": {"Hf": 27, "O": 66, "Sc": 8}, "structure": {"method": "A learned potential's quench, last relaxed in r²SCAN+rVV10 by our DFT code.", "cubic_cell_side_angstrom": 10.724, "positions_angstrom": {"Hf": [[8.07, 4.32, 4.83], [10.06, 6.94, 3.94], [3.11, 5.58, 1.06], [2.93, 4.7, 4.84], [3.28, 8.82, 0.76], [10.11, 1.79, 4.91], [6.92, 8.15, 2.39], [6.52, 0.17, 0.33], [5.83, 4.99, 3.0], [5.88, 4.95, 7.28], [0.18, 9.66, 6.54], [2.86, 5.13, 8.53], [2.98, 8.63, 7.78], [1.82, 0.93, 2.19], [9.75, 1.87, 10.65], [5.55, 3.64, 10.24], [8.02, 2.08, 7.39], [5.3, 7.53, 5.24], [6.15, 7.1, 9.89], [7.47, 1.4, 2.96], [4.59, 10.69, 3.23], [2.39, 8.16, 4.0], [0.5, 3.85, 2.48], [0.36, 7.1, 9.54], [1.37, 2.0, 7.38], [5.13, 0.98, 8.15], [7.68, 10.1, 5.49]], "O": [[7.11, 3.35, 3.15], [3.88, 4.73, 6.78], [9.52, 0.05, 9.73], [7.32, 4.47, 10.52], [2.66, 7.33, 2.0], [8.9, 2.81, 9.09], [9.97, 3.81, 4.26], [7.38, 8.78, 7.03], [7.73, 9.95, 1.77], [3.26, 1.86, 8.03], [1.77, 2.64, 1.15], [1.45, 10.31, 7.99], [1.63, 3.35, 5.59], [4.3, 7.2, 10.71], [9.82, 3.58, 1.09], [8.89, 7.77, 2.45], [6.98, 6.76, 0.9], [4.62, 4.03, 4.16], [7.97, 1.55, 0.9], [2.7, 9.75, 2.6], [4.97, 1.61, 10.22], [2.17, 8.57, 9.75], [7.29, 6.3, 8.29], [0.05, 0.39, 1.18], [3.32, 1.39, 3.43], [1.95, 6.82, 8.0], [6.83, 8.98, 9.98], [0.47, 8.56, 3.41], [10.03, 8.52, 8.17], [7.83, 5.66, 3.24], [1.03, 6.04, 4.87], [10.7, 8.56, 0.25], [4.34, 9.95, 8.46], [5.97, 3.07, 8.2], [6.34, 0.26, 4.2], [4.95, 4.63, 1.26], [6.96, 8.47, 4.42], [9.52, 6.12, 10.34], [7.8, 4.11, 6.93], [4.2, 9.15, 4.59], [2.6, 0.12, 0.32], [1.88, 8.72, 5.96], [7.06, 0.72, 9.08], [9.04, 0.25, 3.94], [6.33, 5.68, 5.42], [9.08, 0.22, 6.86], [5.72, 1.16, 1.95], [9.53, 8.52, 5.49], [10.1, 2.72, 6.79], [3.52, 6.65, 4.77], [10.47, 5.71, 2.39], [9.2, 5.9, 5.53], [0.85, 1.72, 9.41], [8.07, 2.23, 5.18], [0.48, 1.93, 3.27], [1.72, 5.78, 10.38], [6.48, 0.75, 6.67], [3.43, 3.91, 10.15], [5.15, 9.43, 1.48], [2.36, 4.71, 2.73], [5.06, 5.38, 9.1], [1.38, 4.0, 7.99], [4.63, 7.51, 7.17], [5.38, 6.95, 3.1], [10.11, 5.88, 7.92], [0.83, 0.7, 5.78]], "Sc": [[0.17, 4.76, 6.33], [2.75, 2.0, 10.18], [8.22, 9.77, 8.65], [8.77, 7.25, 6.98], [0.77, 10.22, 9.96], [8.7, 4.84, 9.0], [9.88, 9.41, 1.89], [8.71, 5.48, 1.31]]}}, "density": {"method": "The volume that VASP's r²SCAN+rVV10 gave after the learned potential's quench.", "known_error": "It was 4% from the measured density (root mean square) in 45 oxide glasses and dense films.", "g_per_cm3": 8.39}, "thermal_conductivity": {"method": "Calculated by the harmonic theory of Allen and Feldman, in r²SCAN+rVV10 without spin, by our plane-wave PAW DFT code. That relaxed the cell's atoms again at its volume, to 0.003 eV/Å, and found its force constants by perturbation theory, at 500 eV and Γ. They were interpolated to 4×4×4 wavevectors, with the long-ranged forces of the Born charges. A mode's diffusivity sums its couplings to the others by the heat flux, and we gave that sum's delta function a Gaussian's standard deviation of 1.2 meV, which is four spacings of the lower half of the modes. The modes have Bose–Einstein statistics, and the structure is frozen at every temperature. Anharmonicity, the long free paths of sound waves, any electrons' heat and a film's interfaces are left out.", "known_error": "It usually reads low, and it failed its check on films. For about 55 bulk oxide glasses at room temperature, it gave a median 0.8 of the measured value, and 0.65 to 1.1 for eight in ten. About a quarter of those were measured as diffusivities, which we multiplied by our own heat capacities. For 19 oxide and nitride films the median was 0.8 too, but that range was 0.5 to 1.6, and it predicted the changes between one laboratory's films no better than assuming none. In–Zn and In–Ga–Zn oxides read 0.45 to 0.75, and no oxide of Hf or Zr could be checked. Other temperatures are nearly unchecked, and the cold values can be much lower still, as Si₃N₄'s was at 100 K.", "cautions": ["Some of these results are doubtful; see the notes after them."], "at_300_k_w_per_m_k": 0.849, "along_x_y_and_z_at_300_k_w_per_m_k": [0.866, 0.844, 0.836], "by_temperature_w_per_m_k": {"100 K": 0.393, "150 K": 0.561, "200 K": 0.689, "250 K": 0.783, "300 K": 0.849, "400 K": 0.931, "500 K": 0.976, "600 K": 1.0}, "notes_on_the_results": {"cautions": ["In this cell, some interpolated modes away from Γ are imaginary, and are left out."]}}, "dielectric_response": {"method": "Perturbation theory in r²SCAN+rVV10 by our DFT code, on a shifted 2×2×2 mesh, with the ions' part from the harmonic modes at Γ. One soft mode can dominate that part in a cell.", "known_error": "These weren't themselves checked against measurements. In 356 oxide cells both constants were a median 2% above those of a method in VASP, whose static constant erred by about 25% against measured oxides. That one was 1.6 to 1.8 times too high for five of nine films with much La or Zr, and only 0.4 to 0.6 of the four highest measured constants, those of Nb₂O₅, SrTa₂O₆, LaLuO₃ and a bismuth borate.", "electronic_dielectric_constant": 4.4, "static_dielectric_constant": 20.1, "mean_born_charges_e": {"Hf": 4.99, "O": -2.5, "Sc": 3.81}}, "notes_on_the_results": {"remarks": ["1 of the 6 melts showed Bragg peaks at first, and ended amorphous only when cooled again, faster."]}, "run_times": ["r²SCAN+rVV10 relaxation, perturbation theory with a field and Allen–Feldman sums in our DFT code (101 atoms): 817 s on 16 vCPUs (AMD EPYC)."]}